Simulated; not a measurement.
{"material": "I4/mmm In(101) on Fd-3m ZnFe₂O₄(111)", "family": "metals on semiconductors and insulators", "design": {"substrate": "ZnFe2O4", "film": "In", "fit": 1}, "method": "One abrupt interface between two stoichiometric slabs in vacuum, at 0 K, with the film strained to the substrate. Indices are on the axes of each space group's standard setting. Each crystal was relaxed beforehand in r²SCAN+rVV10 in VASP. The learned potential PET-MAD ranked its faces and endings, and with D3 chose the arrangement, and but for magnetic metals and some other magnets set the film's thinning and inner displacements and each slab's far face, which DFT holds as they are. r²SCAN+rVV10 in our DFT code (PAW, 480 eV, dipole correction) relaxed up to 6 Å on each side of the interface, and the same atoms of each slab alone, for up to three pairs of endings. The values are those of the pair with the highest work of separation less the cost of its two cuts, which is the potential's less what the bare slabs gain in DFT. Band edges are those of the unstrained bulk crystals in HSE06, plus any spin–orbit shift from r²SCAN in VASP, lined up by the atoms' potentials in each slab's middle, and followed to the interface along any field there.", "check_against_measurements": {"summary": "The barriers were compared with published measurements on 249 pairs, whatever face was measured and with a pair's two barriers related by its measured gap, and were 0.45 eV off for electrons and 0.53 for holes (root mean square), with the largest misses on wide gaps. Their differences between two substrates under one metal beat predicting none, though for electrons only narrowly without the gaps of over 5 eV, but those between two metals on one substrate didn't: they were 0.44 eV off against 0.38, though 70% of those measured at 0.2 eV or more had the right sign. The works were compared with those of 62 pairs, mostly from liquid drops on ceramics or glass and then raised by 28% (the median by which the solid metals' calculated surface energies exceed their liquids' measured surface tensions), and were 0.76 J/m² too high on average, most of all on nitrides, SiC and diamond, and their differences were worse than predicting none (1.04 against 0.54 J/m²). The dipole is unchecked. Where two metals' barriers were calculated to differ by 0.65 eV or more, the measured difference was typically a third of that, so a ranking of metals is the calculation's, and may not hold in real contacts. The 25 electron barriers that were calculated at 0.6 eV or less, with 1.5 eV or more for holes, were 0.5 eV too low on average. About a fifth of the library was added after this comparison: most of its magnets, ordered alloys and semimetals, every crystal of over 24 atoms, and those with Pr, Nd or a noble gas. Eleven electron barriers with those metals, seven of them Cr's, were then 0.77 eV off, or 0.43 without Cr on BN, which was 2.2 eV too low. Three more were stopped unfinished.", "properties": {"electron barrier": {"bar": "missed, with an error in a change of substrate of 0.63 eV, against a bar of 0.40 and 1.31 for predicting no change", "least_change_taken_as_resolved": "0.65 eV"}, "hole barrier": {"bar": "missed, with an error in a change of substrate of 0.80 eV, against a bar of 0.40 and 1.71 for predicting no change", "least_change_taken_as_resolved": "0.8 eV"}}, "failed": {"a barrier's change between two metals on one substrate": "an error of 0.44 eV, against a bar of 0.40 and 0.38 for predicting no change", "work of separation": "an error in a change of 1.04 J/m², against a bar of 0.45 and 0.54 for predicting no change"}}, "warnings": ["HSE06 can miss a magnet's gap by over 1 eV. It makes those of iron(III)'s and chromium(III)'s oxides too wide, and those of manganese(II)'s compounds too narrow.", "Nothing tests how far the two crystals would react in time, or whether this interface could be grown. Other faces, endings or oxygen contents can give very different values."], "caution": "Some of these results are doubtful; see the notes after them.", "substrate": {"formula": "ZnFe2O4", "space_group": "Fd-3m", "face": "(111)", "cells_in_the_ending": 2, "outer_planes_before_relaxing": "O, Fe at 1.3 Å, Zn₂ at 1.9 Å, O₇ at 2.5 Å", "on_the_relaxed_bare_face": "each element's outermost atom lies at a depth of 0.0 Å for O, 1.2 Å for Fe and 1.2 Å for Zn", "space_group_note": "The group is that without the spins. The cell was relaxed in a magnetic order of lower symmetry.", "hse06_gap_eV": 2.89, "r2scan_rvv10_gap_without_spin_orbit_coupling_eV": 0.92, "spin_orbit_coupling_included": false, "bare_ionisation_energy_eV": 7.23, "bare_electron_affinity_eV": 4.34}, "film": {"formula": "In", "space_group": "I4/mmm", "face": "(101)", "cells_in_the_ending": 1, "outer_planes_before_relaxing": "In, In at 2.7 Å", "note": "The lattice lengths are the unstrained crystal's, and the bare levels the strained film's.", "bare_work_function_eV": 4.01}, "fit": "6 cells of In(101) on 2 of ZnFe₂O₄(111), with [1-3-1] along [1-10], in 61.1 Å² and 170 atoms; the film is strained by +3.7% and +3.0% in the plane and −5.7% along its normal", "values": {"electron_barrier_eV": 0.87, "hole_barrier_eV": 2.02, "work_of_separation_J_per_m2": 1.36, "shortest_distance_across_A": 2.14, "interface_dipole_eV": -1.2}, "standard_errors": {"work_of_separation_J_per_m2": 0.14, "electron_barrier_eV": 0.2, "hole_barrier_eV": 0.2, "interface_dipole_eV": 0.21, "shortest_distance_across_A": 0.02}, "definitions": {"electron_barrier_eV": "The substrate's conduction edge less the Fermi level.", "hole_barrier_eV": "The Fermi level less the substrate's valence edge.", "work_of_separation_J_per_m2": "The energy to part the interface into two relaxed slabs, with the film still strained.", "shortest_distance_across_A": "The shortest distance between an atom of the substrate and one of the film.", "interface_dipole_eV": "How far joining raises the film's levels against the substrate's, from where a common vacuum level puts them.", "standard_errors": "Rough allowances for tied endings, a field in a slab, charge in r²SCAN's bands or a semimetal's gap on the k-mesh. They aren't statistical, and leave out the method's own error."}, "search": ["the learned potential PET-MAD, with D3's dispersion, relaxed 80 placings of 3 pairs of endings, and has a work of separation of 1.13 J/m² for this one", "ZnFe₂O₄(111) is made neutral by a partly filled outer plane, and ends, before relaxing and in 2 cells of its face, in O, Fe at 1.3 Å, Zn₂ at 1.9 Å, O₇ at 2.5 Å", "the potential has no spin, and was given Ga in place of Fe"], "other_endings": ["in the same DFT with ZnFe₂O₄ ending in O, Fe at 1.3 Å, Zn₂ at 1.9 Å, O₇ at 2.6 Å, which ranks 0.08 J/m² behind: electron barrier 0.85 eV, hole barrier 2.03 eV, dipole −1.03 eV and work of separation 1.29 J/m², with a bare ionisation energy of 7.07 eV for ZnFe₂O₄ and In–O nearest across (its joined cell's furthest atom, of In, moved 1.61 Å; less sure, for charge in r²SCAN's own bands, a rearranged joined cell, a rearranged bare slab and a slab that may have changed form)", "in the same DFT with ZnFe₂O₄ ending in O, Zn at 0.7 Å, Fe at 1.3 Å, Zn at 1.9 Å, which ranks 0.28 J/m² behind: electron barrier 0.87 eV, hole barrier 2.02 eV, dipole −1.05 eV and work of separation 1.08 J/m², with a bare ionisation energy of 7.07 eV for ZnFe₂O₄ and In–O nearest across (its joined cell's furthest atom, of Zn, moved 2.93 Å; less sure, for charge in r²SCAN's own bands, a rearranged joined cell, a rearranged bare slab and the start of a reaction or of mixing)", "another pair of endings ties with the first, in this ranking or in the potential's alone, so its values could have come first"], "bonding": "shortest distance across 2.14 Å (In–O, the film's atom first); contacts within 1.17 times their covalent radii and 0.7 Å of both atoms' shortest: In–O 11.5 per nm² at 2.14–2.39 Å, In–Zn 4.9 per nm² at 2.67–2.93 Å, In–Fe 1.6 per nm² at 2.77 Å", "magnetism": ["bulk ZnFe₂O₄ is antiferromagnetic, with 4.1 µB on Fe, which came lowest from 2 collinear starts in VASP's r²SCAN before it was relaxed, by 27 meV for each magnetic atom; longer and non-collinear orders weren't tried, and the real crystal's may differ", "in our DFT code's spheres, which differ from VASP's, its magnetic atoms nearest the interface have 3.2 µB on Fe, against 3.4 µB on Fe at the bare face; inside the slab they have 3.9 µB on Fe", "ZnFe₂O₄'s cells are counted as magnetic ones, and its slab's moments needn't cancel", "ZnFe₂O₄'s edges leave out spin–orbit coupling", "with spins started as in the bulk, the joined cell has −0.3 µB, and its parts 0.0"], "moments_of_the_structures_atoms_bohr_magnetons": [0.28, 3.46, 0.02, -0.0, -0.06, 0.17, 0.07, -0.01, -0.02, -0.15, -0.1, 3.74, -3.68, -3.69, 3.73, -3.82, -3.81, -0.11, -0.17, 0.12, 0.18, 0.06, 0.07, -0.21, -0.12, 0.0, -0.0, 3.84, 3.85, -0.0, 0.0, -0.1, -0.11, 0.12, 0.11, 0.1, 0.1, -0.11, -0.11, 3.89, -3.89, -3.89, 3.89, -3.89, -3.89, -0.11, -0.11, 0.11, 0.11, 0.11, 0.11, -0.11, -0.11, 0.0, -0.0, 3.89, 3.89, -0.0, -0.0, -0.11, -0.11, 0.11, 0.11, 0.11, 0.11, -0.11, -0.11, 3.89, -3.89, -3.89, 3.89, -3.89, -3.89, -0.11, -0.11, 0.11, 0.11, 0.11, 0.11, -0.11, -0.11, 0.0, 0.0, 3.89, 3.89, -0.0, -0.0, -0.11, -0.11, 0.11, 0.11, 0.11, 0.11, -0.11, -0.11, 3.89, -3.89, -3.89, 3.89, -3.89, -3.89, -0.11, -0.11, 0.11, 0.11, 0.11, 0.11, -0.11, -0.1, 0.0, 0.0, 3.88, 3.87, -0.0, -0.0, -0.12, -0.17, 0.1, 0.1, 0.12, 0.11, -0.06, -0.11, 3.87, -3.53, -3.54, 3.84, -3.85, -3.85, -0.11, -0.04, 0.01, 0.02, 0.06, 0.06, -0.12, -0.0, 0.0, 3.17, 0.06, -0.0, -0.01, -0.01, -0.0, 0.0, -0.0, -0.0, -0.0, -0.0, -0.0, -0.0, -0.0, 0.0, 0.0, -0.02, -0.0, -0.0, -0.0, -0.0, -0.0, -0.0, 0.0, -0.0, -0.0, -0.01, -0.0, -0.0, -0.0, -0.0, 0.0], "structure": {"cell_A": [[5.922, 0.0, 0.0], [0.0, 10.315, 0.0], [0.0, 0.0, 50.4]], "symbols": "O Fe Zn Zn O O O O O O O Fe Fe Fe Fe Fe Fe O O O O O O O O Zn Zn Fe Fe Zn Zn O O O O O O O O Fe Fe Fe Fe Fe Fe O O O O O O O O Zn Zn Fe Fe Zn Zn O O O O O O O O Fe Fe Fe Fe Fe Fe O O O O O O O O Zn Zn Fe Fe Zn Zn O O O O O O O O Fe Fe Fe Fe Fe Fe O O O O O O O O Zn Zn Fe Fe Zn Zn O O O O O O O O Fe Fe Fe Fe Fe Fe O O O O O O O Zn Zn Fe O In In In In In In In In In In In In In In In In In In In In In In In In In In In In In In", "substrate_atoms": 140, "positions_from_the_learned_potential_A": [[5.86, 2.53, 6.6], [4.61, 2.7, 7.85], [1.37, 2.81, 7.75], [4.47, 9.58, 8.81], [4.45, 1.15, 9.05], [5.77, 3.52, 9.16], [3.01, 3.3, 8.56], [2.88, 8.65, 9.11], [0.13, 8.66, 9.13], [4.49, 6.23, 9.26], [1.45, 1.1, 9.15], [4.57, 4.56, 10.21], [5.84, 7.18, 10.27], [3.1, 7.16, 10.24], [1.5, 9.64, 9.97], [2.93, 1.88, 10.14], [5.91, 1.89, 10.26], [4.35, 2.79, 11.17], [1.51, 7.76, 11.15], [3.12, 5.4, 11.28], [5.84, 5.45, 11.37], [0.13, 0.25, 11.33], [2.8, 0.23, 11.29], [4.45, 7.79, 11.48], [1.49, 2.59, 11.35], [1.53, 4.46, 11.95], [4.43, 9.7, 11.99], [4.45, 6.15, 12.62], [1.49, 0.98, 12.57], [1.48, 7.86, 13.15], [4.43, 2.71, 13.16], [4.44, 4.57, 13.82], [1.48, 9.72, 13.82], [5.8, 6.93, 13.83], [3.08, 6.93, 13.83], [2.84, 1.77, 13.83], [0.12, 1.77, 13.83], [4.44, 9.58, 13.92], [1.48, 4.42, 13.92], [4.44, 7.85, 14.99], [5.92, 0.12, 14.99], [2.96, 0.12, 14.99], [1.48, 2.7, 14.99], [2.96, 5.27, 14.99], [5.92, 5.27, 14.99], [4.44, 6.13, 16.05], [1.48, 0.97, 16.05], [3.08, 8.78, 16.15], [5.8, 8.78, 16.15], [0.12, 3.62, 16.15], [2.84, 3.62, 16.15], [4.44, 0.82, 16.15], [1.48, 5.98, 16.15], [1.48, 7.84, 16.81], [4.44, 2.68, 16.81], [4.44, 9.55, 17.41], [1.48, 4.4, 17.41], [1.48, 0.95, 18.02], [4.44, 6.11, 18.02], [4.44, 7.97, 18.67], [1.48, 2.81, 18.67], [5.8, 0.01, 18.68], [3.08, 0.01, 18.68], [2.84, 5.17, 18.68], [0.12, 5.17, 18.68], [4.44, 2.66, 18.77], [1.48, 7.82, 18.77], [4.44, 0.94, 19.84], [5.92, 3.52, 19.84], [2.96, 3.52, 19.84], [1.48, 6.09, 19.84], [2.96, 8.67, 19.84], [5.92, 8.67, 19.84], [4.44, 9.53, 20.9], [1.48, 4.37, 20.9], [3.08, 1.86, 21.0], [5.8, 1.86, 21.0], [0.12, 7.02, 21.0], [2.84, 7.02, 21.0], [4.44, 4.22, 21.0], [1.48, 9.38, 21.0], [1.48, 0.92, 21.66], [4.44, 6.08, 21.66], [4.44, 2.64, 22.26], [1.48, 7.79, 22.26], [1.48, 4.35, 22.87], [4.44, 9.51, 22.87], [4.44, 1.05, 23.52], [1.48, 6.21, 23.52], [5.8, 3.41, 23.52], [3.08, 3.41, 23.52], [2.84, 8.57, 23.52], [0.12, 8.57, 23.52], [4.44, 6.06, 23.62], [1.48, 0.9, 23.62], [4.44, 4.34, 24.69], [5.92, 6.92, 24.69], [2.96, 6.92, 24.69], [1.48, 9.49, 24.69], [2.96, 1.76, 24.69], [5.92, 1.76, 24.69], [4.44, 2.61, 25.75], [1.48, 7.77, 25.75], [3.08, 5.26, 25.85], [5.8, 5.26, 25.85], [0.12, 0.1, 25.85], [2.84, 0.1, 25.85], [4.44, 7.62, 25.85], [1.48, 2.47, 25.85], [1.48, 4.33, 26.46], [4.44, 9.48, 26.44], [4.44, 6.03, 27.07], [1.48, 0.9, 27.03], [1.48, 7.64, 27.66], [4.44, 2.59, 27.7], [4.45, 4.46, 28.35], [1.48, 9.57, 28.23], [5.76, 6.81, 28.34], [3.12, 6.82, 28.34], [2.84, 1.6, 28.41], [0.12, 1.61, 28.37], [4.43, 9.55, 28.5], [1.48, 4.26, 28.45], [4.44, 7.72, 29.52], [0.09, 10.2, 29.36], [2.85, 10.2, 29.4], [1.48, 2.57, 29.48], [2.96, 5.17, 29.47], [0.01, 5.19, 29.47], [4.44, 6.02, 30.52], [1.43, 0.83, 30.49], [3.09, 8.73, 30.58], [5.81, 8.7, 30.56], [0.16, 3.56, 30.65], [2.82, 3.54, 30.64], [1.49, 5.89, 30.54], [1.5, 7.74, 31.24], [4.46, 2.84, 31.47], [1.48, 4.23, 31.95], [1.53, 2.76, 33.18], [0.27, 2.89, 43.8], [1.24, 4.61, 41.18], [2.21, 2.91, 38.68], [0.53, 2.92, 35.62], [3.65, 2.72, 33.97], [0.27, 6.33, 43.8], [1.24, 8.05, 41.18], [2.21, 6.35, 38.68], [0.1, 6.2, 36.26], [4.42, 5.87, 32.8], [3.23, 4.61, 43.8], [4.2, 6.33, 41.18], [5.17, 4.63, 38.68], [3.2, 4.69, 36.19], [1.42, 6.28, 33.71], [0.27, 9.76, 43.8], [1.24, 1.17, 41.18], [2.21, 9.79, 38.68], [0.04, 9.93, 36.17], [4.49, 8.98, 32.49], [3.23, 8.04, 43.8], [4.2, 9.77, 41.18], [5.17, 8.07, 38.68], [3.37, 7.86, 36.13], [1.87, 9.19, 33.89], [3.23, 1.17, 43.8], [4.2, 2.89, 41.18], [5.17, 1.19, 38.68], [3.12, 0.83, 36.14], [0.42, 1.03, 32.56]], "relaxed_positions_A": [[5.86, 2.53, 6.6], [4.61, 2.7, 7.85], [1.37, 2.81, 7.75], [4.47, 9.58, 8.81], [4.45, 1.15, 9.05], [5.77, 3.52, 9.16], [3.01, 3.3, 8.56], [2.88, 8.65, 9.11], [0.13, 8.66, 9.13], [4.49, 6.23, 9.26], [1.45, 1.1, 9.15], [4.57, 4.56, 10.21], [5.84, 7.18, 10.27], [3.1, 7.16, 10.24], [1.5, 9.64, 9.97], [2.93, 1.88, 10.14], [5.91, 1.89, 10.26], [4.35, 2.79, 11.17], [1.51, 7.76, 11.15], [3.12, 5.4, 11.28], [5.84, 5.45, 11.37], [0.13, 0.25, 11.33], [2.8, 0.23, 11.29], [4.45, 7.79, 11.48], [1.49, 2.59, 11.35], [1.53, 4.46, 11.95], [4.43, 9.7, 11.99], [4.45, 6.15, 12.62], [1.49, 0.98, 12.57], [1.48, 7.86, 13.15], [4.43, 2.71, 13.16], [4.44, 4.57, 13.82], [1.48, 9.72, 13.82], [5.8, 6.93, 13.83], [3.08, 6.93, 13.83], [2.84, 1.77, 13.83], [0.12, 1.77, 13.83], [4.44, 9.58, 13.92], [1.48, 4.42, 13.92], [4.44, 7.85, 14.99], [5.92, 0.12, 14.99], [2.96, 0.12, 14.99], [1.48, 2.7, 14.99], [2.96, 5.27, 14.99], [5.92, 5.27, 14.99], [4.44, 6.13, 16.05], [1.48, 0.97, 16.05], [3.08, 8.78, 16.15], [5.8, 8.78, 16.15], [0.12, 3.62, 16.15], [2.84, 3.62, 16.15], [4.44, 0.82, 16.15], [1.48, 5.98, 16.15], [1.48, 7.84, 16.81], [4.44, 2.68, 16.81], [4.44, 9.55, 17.41], [1.48, 4.4, 17.41], [1.48, 0.95, 18.02], [4.44, 6.11, 18.02], [4.44, 7.97, 18.67], [1.48, 2.81, 18.67], [5.8, 0.01, 18.68], [3.08, 0.01, 18.68], [2.84, 5.17, 18.68], [0.12, 5.17, 18.68], [4.44, 2.66, 18.77], [1.48, 7.82, 18.77], [4.44, 0.94, 19.84], [5.92, 3.52, 19.84], [2.96, 3.52, 19.84], [1.48, 6.09, 19.84], [2.96, 8.67, 19.84], [5.92, 8.67, 19.84], [4.44, 9.53, 20.9], [1.48, 4.37, 20.9], [3.08, 1.86, 21.0], [5.8, 1.86, 21.0], [0.12, 7.02, 21.0], [2.84, 7.02, 21.0], [4.44, 4.22, 21.0], [1.48, 9.38, 21.0], [1.48, 0.92, 21.66], [4.44, 6.08, 21.66], [4.44, 2.64, 22.26], [1.48, 7.79, 22.26], [1.48, 4.35, 22.87], [4.44, 9.51, 22.87], [4.44, 1.05, 23.52], [1.48, 6.21, 23.52], [5.8, 3.41, 23.52], [3.08, 3.41, 23.52], [2.84, 8.57, 23.52], [0.12, 8.57, 23.52], [4.44, 6.06, 23.62], [1.48, 0.9, 23.62], [4.44, 4.34, 24.69], [5.92, 6.92, 24.69], [2.96, 6.92, 24.69], [1.48, 9.49, 24.69], [2.96, 1.76, 24.69], [5.92, 1.76, 24.69], [4.44, 2.61, 25.75], [1.48, 7.77, 25.75], [3.08, 5.26, 25.85], [5.8, 5.26, 25.85], [0.12, 0.1, 25.85], [2.84, 0.1, 25.85], [4.44, 7.62, 25.85], [1.48, 2.47, 25.85], [1.48, 4.32, 26.49], [4.44, 9.49, 26.52], [4.44, 6.03, 27.11], [1.49, 0.89, 27.11], [1.49, 7.66, 27.67], [4.45, 2.55, 27.71], [4.45, 4.42, 28.34], [1.5, 9.52, 28.27], [5.81, 6.8, 28.39], [3.08, 6.8, 28.39], [2.87, 1.6, 28.41], [0.11, 1.61, 28.39], [4.44, 9.48, 28.52], [1.48, 4.29, 28.45], [4.45, 7.75, 29.54], [0.1, 10.21, 29.43], [2.83, 10.21, 29.5], [1.5, 2.58, 29.55], [2.98, 5.13, 29.52], [-0.0, 5.13, 29.51], [4.44, 6.01, 30.6], [1.47, 0.88, 30.62], [3.11, 8.68, 30.73], [5.83, 8.67, 30.71], [0.1, 3.49, 30.66], [2.88, 3.48, 30.66], [1.49, 5.82, 30.75], [1.51, 7.71, 31.2], [4.44, 2.71, 31.44], [1.47, 4.29, 32.01], [1.47, 2.9, 33.3], [0.12, 2.89, 43.8], [1.1, 4.61, 41.18], [2.07, 2.92, 38.68], [0.56, 2.91, 35.51], [3.64, 2.86, 33.98], [0.12, 6.33, 43.8], [1.1, 8.05, 41.18], [2.07, 6.36, 38.68], [0.02, 6.13, 36.3], [4.45, 5.75, 32.8], [3.08, 4.61, 43.8], [4.06, 6.33, 41.18], [5.03, 4.64, 38.68], [3.09, 4.74, 36.25], [1.43, 6.38, 33.81], [0.12, 9.77, 43.8], [1.1, 1.18, 41.18], [2.07, 9.79, 38.68], [-0.0, 9.99, 36.2], [4.52, 8.91, 32.52], [3.08, 8.05, 43.8], [4.06, 9.77, 41.18], [5.03, 8.08, 38.68], [3.39, 7.91, 36.17], [1.89, 9.3, 33.98], [3.08, 1.17, 43.8], [4.06, 2.89, 41.18], [5.03, 1.2, 38.68], [3.08, 0.91, 36.17], [0.49, 1.08, 32.52]], "largest_force_eV_per_A": 0.072}, "notes_on_the_results": {"known_limit": "Against measurements of liquid metals on crystals with a gap, this method's works of separation did worse than predicting no change. They are those of ideal, clean faces, and can be many times the measured ones, above all on diamond, SiC and nitrides. Our DFT code often warns that a k-mesh, which is shifted off Γ, lacks the crystal's symmetry. For 107 bulk crystals with that warning, the HSE06 gaps were within 0.1 eV of VASP's. Its effect on the slabs is untested. ", "warnings": ["ZnFe₂O₄'s bare levels, and so the dipole, are those of its partly filled plane, and may be far from a real surface's. So may the line-up, where the crystals hardly bond.", "The Fermi level has reached r²SCAN's own conduction band, whose carriers hold it back, so the barriers are less sure. The edges are read just behind the relaxed atoms.", "The joined cell has rearranged, moving an atom of In in In by 1.8 Å, and another search could end elsewhere.", "Alone, the slab of ZnFe₂O₄ has rearranged, moving an atom of O by 2.3 Å. Its bare levels are that slab's, and the work is measured against it.", "The calculated cell of In differs in shape from its measured one by over 5%, so the fit and the strains may not be the real crystal's."]}, "run_times": ["structure search with the learned potential PET-MAD and D3 (170 atoms): 1,021 s on 16 vCPUs (AMD EPYC).", "r²SCAN+rVV10 potentials and edges of a bulk crystal in our DFT code (14 atoms): 14 s on 16 vCPUs (AMD EPYC).", "HSE06 band edges of a bulk crystal in our DFT code (14 atoms): 39 s on 16 vCPUs (Intel Xeon).", "r²SCAN+rVV10 relaxation of a slab in our DFT code, 9 runs (30 to 170 atoms): 33 to 3,874 s each on 16 vCPUs (AMD EPYC, Intel Xeon).", "r²SCAN+rVV10 single point of a slab in our DFT code, 6 runs (140 to 170 atoms): 150 to 933 s each on 60 vCPUs (AMD EPYC, Intel Xeon).", "r²SCAN+rVV10 single point of a slab in our DFT code (30 atoms): 27 s on 16 vCPUs (Intel Xeon)."]}